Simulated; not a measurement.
{"material": "amorphous Sn₅₂Zn₄₈ oxide", "family": "amorphous oxide semiconductors", "design": {"base": "Zn", "second": "Sn", "second_percent": 52, "third": null, "third_percent": 0, "fourth": null, "fourth_percent": 0}, "nominal_atomic_percent": {"O": 60.32, "Sn": 20.63, "Zn": 19.05}, "method": "One cell of this glass, which learned potentials quenched from the melt and DFT then relaxed. One cell's values scatter about the glass's. Springs kept the hot anions from pairing. So fast a quench leaves more disorder than a real glass has, and the composition may really crystallise or unmix. VASP then calculated the cells in r²SCAN+rVV10 at one k-point, without spin. A cell counts as relaxed if no force is over 0.15 eV/Å. A learned potential proposes how the ions follow a strain or a field, and directions in which it slides are pinned. That can leave one cell's modulus a fifth too high. The moduli are Voigt's averages, an upper bound. Neighbours are counted within 1.32 times the cation's usual distance to its three nearest anions, and their means are over the cations. The mean bond length averages each kind of bond's median. The formation energy is from the elements' crystals and molecules, whose runs had their own cutoff and k-meshes, with no correction. The electrons' responses are plain r²SCAN's. ε∞ is from our DFT code, by perturbation theory on a 3×3×3 mesh, with the cells as VASP had relaxed them. The ions' part of κ is VASP's, with Born charges from a finite field at one k-point. The spectrum is VASP's, of independent electrons on a 3×3×3 mesh, with the empty bands raised by HSE06's shift. Tauc's line is fitted where α is 30,000 to 200,000 per cm, and no gap is given where it ends well below the cells' lowest transitions. The index is at 633 nm, from our DFT code's ε∞, with that spectrum's dispersion.", "check_against_measurements": {"summary": "Against measurements on dense films and bulk glasses of oxides and oxynitrides, this method's mean error, and its root-mean-square error in a change, were: density 1% low and 5% (45 cases); Young's modulus 18% low and 21% (29 cases); index 1% high and 3% (34 cases); dielectric constant κ 3% low and 37% (76 cases); Tauc gap 13% low and 23% (31 cases, and 1 with no value). Over amorphous materials of all sorts, they were 1% high and 2% for 50 bond lengths, and 1% high and 13% for 53 coordination numbers. No formation energy or thermal conductivity was compared. Those cases had ε∞ from VASP's finite field at one k-point, so the index and κ with our DFT code's ε∞ haven't been compared with measurements.", "properties": {"density": {"bar": "met", "least_change_taken_as_resolved": "12%"}, "Young's modulus": {"bar": "missed, with an error in a change of 21% (23% among films), against a bar of 11% and 64% for predicting no change", "least_change_taken_as_resolved": "26%"}, "refractive index": {"bar": "missed, with an error in a change of 4.1% among films, against a bar of 3.5% and 19% for predicting no change", "least_change_taken_as_resolved": "7%"}, "dielectric constant κ": {"bar": "missed, with an error in a change of 37% (45% among films), against a bar of 15% and 90% for predicting no change", "least_change_taken_as_resolved": "57%"}, "mean bond length": {"bar": "missed, with an error in a change of 2.7% among films, against a bar of 2% and 22% for predicting no change", "least_change_taken_as_resolved": "4%"}, "mean coordination number": {"bar": "missed, with an error in a change of 13% (15% among films), against a bar of 10% and 69% for predicting no change", "least_change_taken_as_resolved": "17%"}}}, "atoms_in_the_cell": {"O": 61, "Sn": 21, "Zn": 19}, "density_g_per_cm3": 6.177, "youngs_modulus_gpa": 113.019, "mean_coordination": 5.125, "mean_bond_length_angstrom": 2.036, "formation_energy_ev_per_atom": -1.69, "static_dielectric_constant": 15.051, "refractive_index": 2.11, "bulk_modulus_gpa": 113.632, "shear_modulus_gpa": 42.353, "electronic_dielectric_constant": 4.225, "hse06_gap_between_levels_at_gamma_ev": 2.408, "failures": [], "structure_from_the_learned_potential": {"cubic_cell_side_angstrom": 10.874, "positions_angstrom": {"O": [[7.617, 3.965, 4.901], [5.282, 2.73, 5.469], [1.709, 1.973, 7.319], [4.612, 9.733, 0.663], [4.058, 4.65, 3.665], [6.651, 4.621, 10.21], [4.779, 3.262, 8.256], [2.382, 8.562, 10.567], [7.866, 8.622, 6.508], [10.33, 10.292, 5.729], [10.147, 4.04, 4.346], [1.606, 3.365, 2.298], [8.634, 1.798, 3.085], [3.364, 1.074, 2.153], [1.396, 6.255, 0.517], [9.684, 0.434, 0.641], [4.235, 1.168, 9.886], [3.424, 7.804, 6.072], [10.001, 2.613, 9.184], [7.823, 4.196, 7.897], [10.081, 7.845, 8.284], [4.576, 0.213, 4.165], [5.781, 8.989, 3.042], [4.157, 0.756, 6.853], [1.565, 9.887, 2.523], [7.443, 10.818, 4.687], [9.158, 6.124, 5.864], [1.701, 6.771, 8.058], [7.295, 10.411, 1.217], [7.81, 7.742, 0.487], [8.007, 9.5, 9.265], [1.562, 0.554, 10.813], [0.045, 7.352, 2.472], [2.558, 4.461, 6.398], [6.603, 4.392, 2.654], [0.561, 7.206, 5.281], [2.18, 10.044, 5.46], [5.503, 6.668, 1.357], [8.477, 8.184, 3.591], [9.209, 2.01, 6.251], [9.483, 5.574, 10.133], [10.59, 8.557, 0.131], [6.192, 6.724, 4.196], [2.834, 7.571, 3.011], [4.152, 5.985, 8.874], [10.231, 10.858, 8.363], [6.846, 0.546, 7.53], [8.987, 5.737, 2.519], [5.508, 9.466, 6.133], [5.31, 5.456, 6.47], [1.961, 4.024, 9.755], [2.635, 2.279, 4.572], [3.947, 3.848, 0.819], [8.757, 3.293, 1.018], [4.666, 9.351, 8.685], [2.068, 9.962, 8.299], [6.709, 7.06, 8.59], [10.683, 4.546, 7.304], [7.531, 1.894, 9.922], [6.003, 1.75, 1.893], [0.377, 1.09, 3.627]], "Sn": [[3.58, 3.034, 2.62], [3.46, 2.679, 6.547], [1.622, 8.101, 1.514], [5.955, 5.085, 8.383], [3.21, 10.386, 10.144], [10.847, 6.489, 7.065], [8.806, 9.469, 0.249], [8.519, 3.813, 9.89], [5.797, 4.699, 4.603], [3.569, 9.652, 6.948], [5.295, 10.802, 2.239], [9.071, 4.038, 6.231], [9.858, 6.824, 4.054], [6.906, 8.691, 4.711], [5.863, 0.762, 5.697], [9.388, 0.756, 4.644], [6.544, 9.05, 7.974], [3.402, 6.094, 7.017], [8.52, 3.837, 3.014], [7.847, 1.466, 1.085], [2.448, 0.34, 3.862]], "Zn": [[2.441, 6.057, 9.789], [1.642, 4.354, 0.759], [0.822, 3.319, 8.379], [8.437, 7.037, 9.424], [8.683, 1.205, 8.1], [2.08, 8.174, 4.641], [10.858, 0.992, 9.883], [5.822, 1.579, 8.893], [0.799, 8.634, 9.271], [0.82, 0.283, 7.006], [7.309, 6.822, 2.289], [5.827, 8.272, 0.404], [3.577, 2.961, 9.946], [10.18, 6.436, 0.842], [5.639, 4.769, 0.984], [0.849, 3.05, 4.047], [9.457, 9.421, 7.248], [4.649, 7.225, 3.009], [0.576, 0.465, 1.647]]}}, "structure_relaxed_by_dft": {"cubic_cell_side_angstrom": 10.819, "positions_angstrom": {"O": [[7.518, 3.947, 4.896], [5.231, 2.713, 5.456], [1.722, 1.915, 7.326], [4.53, 9.694, 0.675], [3.923, 4.685, 3.743], [6.642, 4.573, 10.193], [4.766, 3.293, 8.251], [2.621, 8.365, 10.521], [7.841, 8.528, 6.529], [10.276, 10.177, 5.664], [10.048, 4.062, 4.295], [1.557, 3.328, 2.306], [8.566, 1.791, 3.088], [3.387, 1.138, 2.17], [1.255, 6.212, 0.506], [9.712, 0.518, 0.621], [4.242, 1.186, 9.801], [3.374, 7.763, 6.057], [9.962, 2.567, 9.087], [7.777, 4.153, 7.858], [10.045, 7.78, 8.282], [4.594, 0.121, 4.125], [5.844, 8.867, 3.0], [4.161, 0.727, 6.846], [1.634, 9.857, 2.487], [7.39, 10.721, 4.674], [9.05, 6.1, 5.848], [1.673, 6.763, 8.032], [7.409, 10.274, 1.256], [8.397, 7.582, 0.5], [8.063, 9.51, 9.225], [1.62, 0.709, 10.803], [10.777, 7.358, 2.445], [2.548, 4.443, 6.509], [6.392, 4.225, 2.671], [0.528, 7.167, 5.234], [2.187, 10.004, 5.463], [5.478, 6.806, 1.116], [8.429, 8.22, 3.622], [9.152, 1.975, 6.193], [9.541, 5.438, 10.0], [0.064, 8.868, 0.095], [6.068, 6.686, 4.196], [2.794, 7.488, 2.939], [4.154, 6.089, 8.965], [10.254, 10.794, 8.289], [6.823, 0.514, 7.505], [8.753, 5.745, 2.544], [5.484, 9.38, 6.166], [5.285, 5.476, 6.502], [1.934, 3.971, 9.725], [2.598, 2.272, 4.605], [3.908, 3.934, 0.843], [8.713, 3.292, 1.028], [4.687, 9.155, 8.742], [2.121, 9.912, 8.333], [6.698, 7.033, 8.646], [10.647, 4.505, 7.204], [7.529, 1.847, 9.871], [6.008, 1.663, 1.809], [0.369, 1.065, 3.632]], "Sn": [[3.544, 3.087, 2.628], [3.439, 2.654, 6.556], [1.546, 8.063, 1.465], [5.958, 5.074, 8.386], [3.168, 10.416, 10.183], [10.761, 6.45, 7.007], [8.943, 9.459, 0.205], [8.5, 3.748, 9.837], [5.707, 4.703, 4.605], [3.571, 9.584, 6.955], [5.36, 10.659, 2.188], [9.002, 4.004, 6.185], [9.74, 6.771, 4.017], [6.836, 8.573, 4.762], [5.839, 0.75, 5.666], [9.324, 0.705, 4.605], [6.572, 9.028, 8.004], [3.4, 6.092, 7.055], [8.363, 3.835, 2.996], [7.863, 1.422, 1.088], [2.483, 0.348, 3.845]], "Zn": [[2.305, 5.943, 9.74], [1.538, 4.32, 0.777], [0.822, 3.305, 8.314], [8.47, 6.941, 9.381], [8.677, 1.176, 8.06], [2.06, 8.121, 4.579], [0.064, 0.989, 9.789], [5.835, 1.608, 8.861], [0.917, 8.528, 9.165], [0.832, 0.262, 6.886], [7.216, 7.377, 2.046], [4.67, 7.828, 10.502], [3.588, 2.966, 9.966], [9.96, 6.295, 0.91], [5.636, 4.856, 1.0], [0.787, 3.025, 4.043], [9.44, 9.357, 7.231], [4.623, 7.18, 2.873], [0.606, 0.529, 1.67]]}}, "run_times": ["melt and quench on the learned potential PET-MAD-S 1.6, 3 runs (101 atoms): 8,830 to 10,405 s each on 4 vCPUs (AMD EPYC).", "r²SCAN response to a field in our DFT code, 4 runs (98 to 101 atoms): 26 to 30 s each on one H100."]}